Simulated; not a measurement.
{"formula": "BaS", "space_group": "Fm-3m", "property": "the electronic permittivity and Born charges in a chosen functional, on the same structure", "method": {"name": "the electrons' response, starting from the crystal as relaxed in r²SCAN+rVV10", "program": "our DFT code", "settings": {"functional": "r2scan"}, "run_in": "r²SCAN", "as_run": ["Our DFT code calculated the response to a field by perturbation theory in r²SCAN, on the structure from r²SCAN+rVV10."], "by_quantity": ["birefringence: r²SCAN, on the structure from r²SCAN+rVV10, of the electrons alone, at long wavelengths; in size", "electronic permittivity: r²SCAN, on the structure from r²SCAN+rVV10", "refractive index: r²SCAN, on the structure from r²SCAN+rVV10, of the electrons alone, at long wavelengths"], "in_general": "Perturbation theory in the chosen functional, with no U, gives the electrons' response to a uniform field, with local fields and exchange and correlation. The structure and magnetic order stay the ground state's, so a difference between functionals is the electrons' alone. Against about 20 crystals' measurements, the mean permittivity in PBEsol was typically 10% high, in r²SCAN 4% high and in HSE06 2% off, more at narrow gaps. Our DFT code, or in a repeat VASP, gives the permittivity and the Born charges, and our own scripts impose the crystal's symmetry and the charges' sum rule, and take square roots for the indices."}, "notes": ["Our DFT code calculated the response to a field by perturbation theory in r²SCAN, on the structure from r²SCAN+rVV10."], "structure": {"cell": {"a": 6.392}, "sites": [["Ba", "4a", 0, 0, 0], ["S", "4b", 0.5, 0.5, 0.5]], "relaxed_in": "r²SCAN+rVV10", "starting_structure": "a measured one from the Crystallography Open Database"}, "values": {"electronic_permittivity_in_r²SCAN": 4.41, "refractive_index_in_r²SCAN": 2.1, "birefringence_in_r²SCAN": 0}, "notes_on_the_results": {"notes": ["Electronic permittivity ε∞, with the ions held: 4.41. Well below the gap and above the vibrations, the mean gives a refractive index of 2.100.", "Born charges in e, as means over directions: Ba +2.56, S −2.56."]}, "run_times": {"this_calculation": ["Our DFT code, r²SCAN single point (2 atoms, 6×6×6 k-mesh): 1 s on 4 vCPUs (Intel Xeon).", "Our DFT code, r²SCAN DFPT permittivity and Born charges with their ground state (2 atoms, 6×6×6 k-mesh, 6×6×6 k-mesh for the field's response in a reduced basis): 13 s on 4 vCPUs (Intel Xeon).", "Together these used 56 vCPU-seconds."]}}